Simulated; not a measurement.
{"material": "Cr₂AlC on SiGe(001)", "family": "metallic compounds on silicon and germanium", "design": {"semiconductor": "SiGe", "face": "(001)", "contact": "Cr2AlC"}, "method": "Our DFT code. The contact is strained by up to 7% to fit the semiconductor's face, in up to eight orientations. For each, the learned potential PET-MAD searches where the two crystals end and how their outer atoms lie. Cells are ranked by its interface energy plus its energy for straining 1 nm of the contact. The lowest four, of those within 0.4 J/m² of the lowest, are relaxed in r²SCAN with PAW at 480 eV. Each alternates semiconductor and contact, with no vacuum and two interfaces, which are searched separately. Unless the face is polar, its barrier is the mean of the two. The electrostatic potential in the semiconductor's middle places the bulk's HSE06 band edges against r²SCAN's Fermi level, and the result is the mean over the cells. A cell's k-mesh is shifted to leave out the zone's centre and its other high-symmetry points, so that r²SCAN's narrow gap holds the Fermi level back less. VASP supplied the edges' small steps from the k-mesh to the true extrema, and the valence edge's rise by spin–orbit coupling.", "check_against_measurements": {"summary": "This method failed its comparison with measurements on such contacts. Against published barriers of 12 compound contacts on Si and Ge, half of them sputtered nitrides and most with one reading, it was 0.30 eV off (root mean square). The difference between two contacts was 0.36 eV off, which is worse than the 0.26 eV of predicting none, and had the right sign in only 7 of 18 pairs that differ by 0.2 eV or more. Three of the nitrides, including the worst miss, had an amorphous layer at the interface, which the calculation lacks, but it fails without them too. SiGe and interface energies are unchecked. So these values are this method's, and aren't known to be a real contact's.", "properties": {}}, "no_result": "3 of its 3 cells gave no result, as their electrons didn't reach self-consistency, their distances or energies were impossible, or their runs were lost.", "run_times": ["structure search with the learned potential PET-MAD, 3 runs (219 to 284 atoms): 1,291 to 1,832 s each on 16 vCPUs (AMD EPYC)."]}